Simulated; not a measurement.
{"formula": "MgTe2O5", "space_group": "Pbcn", "property": "quasiparticle band gap", "method": {"name": "G₀W₀ from r²SCAN, without phonons or spin–orbit coupling, but for the values that name the coupling", "program": "dft", "known_error": "In our tests on 25 oxides such as SnO₂, CaO and LaAlO₃, G₀W₀ from r²SCAN missed 12 measured band gaps by 0.4 eV on average, either way, and lay 0.3 above 13 edges of absorption."}, "notes": ["For the gap with spin–orbit coupling, each band edge is moved as the coupling moves it in r²SCAN.", "Excitons absorb light below this gap: by some tens of meV in a covalent semiconductor, by up to several tenths of an eV in an oxide, and by 1 to 4 eV where molecular ions or separate groups, such as NO₂⁻ or VO₄³⁻, hold them.", "The DFT code gives the quasiparticle levels, and our own scripts extrapolate them in plane waves and k-points and interpolate them onto a denser mesh of k-points."], "values": {"band_gap_eV": 4.09, "gap_type": "direct", "valence_top_at": "Γ", "conduction_bottom_at": "Γ", "least_direct_gap_eV": 4.09, "numerical_error_eV": 0.07, "quasiparticle_weight_at_valence_top": 0.79, "quasiparticle_weight_at_conduction_bottom": 0.81, "gap_between_the_same_states_in_r²SCAN_eV": 2.74, "gap_between_the_same_states_with_bare_exchange_eV": 9.2, "band_gap_with_spin_orbit_eV": 4.04, "least_direct_gap_with_spin_orbit_eV": 4.04}, "structure": {"cell": {"a": 7.291, "b": 10.697, "c": 5.988}, "sites": [["Mg", "4c", 0, 0.0574, 0.25], ["Te", "8d", 0.1347, 0.3455, 0.009], ["O", "4c", 0, 0.4372, 0.25], ["O", "8d", 0.1485, 0.066, 0.5504], ["O", "8d", 0.1897, 0.2051, 0.1832]], "relaxed_in": "r²SCAN", "starting_structure": "a measured one from the Crystallography Open Database"}, "ground_state": {"method": "r²SCAN", "program": "dft", "energy_above_hull_meV_per_atom": 10, "band_gap_eV": 2.74, "band_gap_with_spin_orbit_eV": 2.69, "magnetic_order": "none"}, "notes_on_the_results": {"notes": ["On 16 k-points, with the screening and the empty bands cut off at 100 eV, G₀W₀'s gap is an unconverged 3.80 eV. Extrapolating the mesh, from 8 and 16 points, changes that by −0.01 eV. Extrapolating the basis, by runs with harder PAW files and cutoffs of up to 260 eV on a coarser mesh, and by a remainder that is fitted to higher cutoffs in small cells, changes it by +0.30 eV. The numerical error is about ±0.07 eV, mostly from the basis."]}, "run_times": {"this_property": ["G₀W₀@r²SCAN quasiparticle energies with their ground state, 3 runs (32 atoms): from 28 s (8 k-points, 1,204 bands, 100 eV screening cutoff) to 63 s (2 k-points, 2,392 bands, 165 eV screening cutoff) on 16 vCPUs (AMD EPYC), summing to 2.5 min.", "G₀W₀@r²SCAN quasiparticle energies with their ground state, 2 runs (32 atoms, 2 k-points): 43 s (1,204 bands, 100 eV screening cutoff) and 79 s (1,285 bands, 105 eV screening cutoff) on 4 vCPUs (AMD EPYC).", "G₀W₀@r²SCAN quasiparticle energies with their ground state (32 atoms, 2 k-points, 4,590 bands, 260 eV screening cutoff): 77 s on 60 vCPUs (AMD EPYC).", "r²SCAN single point with band energies (32 atoms, 24 k-points, bands at 2 k-points): 15 s on 4 vCPUs (AMD EPYC).", "r²SCAN+SOC single point with band energies (32 atoms, 24 k-points, with a search for the band edges over many further k-points): 32 s on 16 vCPUs (AMD EPYC).", "Together these used 2.2 vCPU-hours."]}}